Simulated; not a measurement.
{"formula": "BiF3", "space_group": "Imm2", "property": "effective masses", "method": {"name": "r²SCAN+rVV10 without spin–orbit coupling or phonons, as the bare bands' conductivity masses, averaged over each edge's carriers at 300 K", "program": "The DFT code and BoltzTraP2 26.3.1", "known_error": "Without spin–orbit coupling, masses in compounds of Tl, Pb, Bi, Po or At can be far off, and in our tests on two lead chalcogenides were about four times the measured ones or more."}, "notes": ["A carrier's mass is the harmonic mean over directions.", "The distance to the next band is the least at one k-point, among the states within 0.1 eV of the edge.", "Spin–orbit coupling on its heavy atoms can change the masses markedly.", "Coordinates of k are in the reciprocal axes of the conventional cell.", "The remaining notes are on the crystal's structure and ground state.", "Without spin–orbit coupling, the gap in r²SCAN+rVV10 of a compound of Pb, Bi or Po can be far wider than the real one, as it is in PbTe and Bi₂Te₃.", "With spin–orbit coupling a gap in r²SCAN+rVV10 is usually too narrow, so it needn't be nearer the real one than the gap without."], "caution": "The crystal's structure or ground state is in some doubt; see the notes after the results.", "values": {"electron_mass_mₑ": 1.2, "electron_masses_by_direction_mₑ": {"along a": 0.85, "along c": 1.1, "along b": 2.9}, "electron_density_of_states_mass_mₑ": 2.6, "effective_density_of_conduction_states_at_300_K_per_cm3": 1e+20, "conduction_bottom_at": "zone-boundary point k = (0, 0.5, 0.5)", "distance_to_the_next_conduction_band_eV": 1.11, "hole_mass_mₑ": 1.9, "hole_masses_by_direction_mₑ": {"along a": 1.1, "along b": 2.0, "along c": 11}, "hole_density_of_states_mass_mₑ": 4.1, "effective_density_of_valence_states_at_300_K_per_cm3": 2e+20, "valence_top_at": "zone-boundary point k = (0.5, 0.5, 0.5)", "distance_to_the_next_valence_band_eV": 1.15}, "structure": {"cell": {"a": 3.85, "b": 6.178, "c": 4.711}, "sites": [["Bi", "2a", 0, 0, 0], ["F", "2b", 0, 0.5, 0.2485], ["F", "4d", 0, 0.2734, 0.7073]], "relaxed_in": "r²SCAN+rVV10", "starting_structure": "a calculated one from the Alexandria database"}, "ground_state": {"method": "r²SCAN+rVV10", "program": "dft", "energy_above_hull_meV_per_atom": 55, "magnetic_order": "none"}, "notes_on_the_results": {"notes": ["The remaining notes are on the crystal's structure and ground state.", "The crystal lies 55 meV per atom above another structure of this formula, one from the Materials Project in space group Pnma."]}, "run_times": {"this_property": ["r²SCAN+rVV10 single point with band energies, 5 runs (4 atoms, 144 k-points): from 9 s (bands at 320 k-points) to 17 s (bands at 292 k-points) on 4 vCPUs (Intel Xeon), summing to 61 s.", "BoltzTraP2, band interpolation and Boltzmann transport (4 atoms, 3 bands, 678 irreducible k-points): 16 s on 4 vCPUs (AMD EPYC).", "Together these used 5.1 vCPU-minutes."]}}